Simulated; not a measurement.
{"formula": "CsTlFe2I8", "space_group": "P-3", "property": "electric field gradients and quadrupole couplings", "method": {"name": "r²SCAN+U+rVV10 (U = 2.5 eV on Fe)", "program": "dft", "known_error": "In our tests on 74 crystals, none a known magnet or with a U, 83 quadrupole couplings lay typically 10% from the measured ones, but small ones can be far off, and in four salts with nearly degenerate d orbitals Fe's Mössbauer splittings were mostly 1.6 to 3 times too large."}, "notes": ["The gradients are for atoms at rest. Vzz is the tensor's principal value of largest size. A coupling is the size of eQVzz/h, for the isotope's tabulated quadrupole moment Q (Stone, IAEA, INDC(NDS)-0833, 2021). A site's number counts its element's sites in the structure's order.", "Spin–orbit coupling is left out, which can move the gradients at and beside Tl and I. In our tests it moved some heavy elements' by next to nothing, and Bi's in Bi₂Se₃ by over half.", "We haven't compared a gradient at Tl with measurement, so the known error doesn't cover it.", "The gradients are those of the magnetic state, whose order, uneven filling of the orbitals or slight distortion can give a site a gradient or an asymmetry that the structure's symmetry forbids. Where it makes a site's atoms differ, the largest is given. An NQR line leaves out the hyperfine field of that order, which would split it.", "The remaining notes are on the crystal's structure and ground state.", "In our tests on five chlorides and bromides, the gap in r²SCAN with a U was up to 1.5 eV too narrow.", "With spin–orbit coupling a gap in r²SCAN+U+rVV10 is usually too narrow, so it needn't be nearer the real one than the gap without.", "r²SCAN+U+rVV10 can choose the wrong magnetic order, or give one to a crystal that really has none."], "caution": "Some of these results are doubtful; see the notes after them.", "values": {"sites": {"Cs": {"Vzz_1e21_V_per_m2": 0.39, "asymmetry": 0.4, "isotope": "133Cs", "quadrupole_coupling_size_MHz": 0.032, "highest_NQR_line_MHz": 0.007}, "Tl": {"Vzz_1e21_V_per_m2": -3.78, "asymmetry": 0.05}, "Fe": {"Vzz_1e21_V_per_m2": -0.107, "asymmetry": 0.94}, "I1": {"Vzz_1e21_V_per_m2": 31.6, "asymmetry": 0.02, "Vzz_axis": "along c (towards a neighbouring Fe)", "isotope": "127I", "quadrupole_coupling_size_MHz": 525, "highest_NQR_line_MHz": 158}, "I2": {"Vzz_1e21_V_per_m2": 29.8, "asymmetry": 0.23, "Vzz_axis": "towards a neighbouring Fe", "isotope": "127I", "quadrupole_coupling_size_MHz": 496, "highest_NQR_line_MHz": 147}}}, "structure": {"cell": {"a": 7.395, "c": 11.052}, "sites": [["Cs", "1a", 0, 0, 0], ["Tl", "1b", 0, 0, 0.5], ["Fe", "2d", "1/3", "2/3", 0.2338], ["I", "2d", "1/3", "2/3", 0.0028], ["I", "6g", -0.0074, 0.3499, 0.3048]], "relaxed_in": "r²SCAN+U+rVV10 (U = 2.5 eV on Fe)", "starting_structure": "a calculated one from the Alexandria database"}, "ground_state": {"method": "r²SCAN+U+rVV10", "program": "dft", "energy_above_hull_meV_per_atom": 58, "magnetic_order": "antiferromagnetic"}, "notes_on_the_results": {"notes": ["By Löwdin's projections, I1's p orbital along the axis of Vzz holds 1.66 electrons, and the two across it 1.85 each on average; I2's p orbital along the axis of Vzz holds 1.66 electrons, and the two across it 1.85 each on average. These counts move charge from anions to cations, so they compare only between sites with like neighbours, and to about 0.03 electron. In our tests an imbalance of under 0.2 electron followed the gradient poorly.", "Where the asymmetry is near 1, Vzz's sign and axis say little.", "The remaining notes are on the crystal's structure and ground state.", "In its magnetic order, a distortion shifts atoms by up to 0.02 Å, which is averaged out in the structure that is given.", "The ground state's band edges weren't searched for again with spin–orbit coupling, so its gap with that may be too wide."]}, "run_times": {"this_property": ["r²SCAN+U+rVV10 single point with electric field gradients (24 atoms, 48 k-points, spin-polarised): 2.5 min on 16 vCPUs (Intel Xeon).", "r²SCAN+U+rVV10 single point (24 atoms, 48 k-points, spin-polarised): 4.0 min on 16 vCPUs (Intel Xeon).", "Together these used 1.7 vCPU-hours."]}}